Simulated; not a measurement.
{"formula": "TiTaMn2", "space_group": "P4/mmm", "property": "optical response and colour of a metal", "method": {"name": "r²SCAN", "program": "dft", "known_error": "In our tests on 21 metals, its reflectance near 633 nm missed the measured one by 4 percentage points in the median, but by 19 to 28 in copper, TiN and AuAl₂, and in an earlier test by 38 in VN."}, "notes": ["The spectrum is that of independent particles, without local fields or spin–orbit coupling. The free electrons' damping isn't calculated, but taken as 0.1 eV. The transitions between bands are smeared by 0.1 eV, and their lifetimes, which would smooth peaks and dips, are left out.", "A reflectance is a flat surface's at normal incidence, and the colour is that of its mirror reflection in daylight. They and ε are means over polarisations. The film is free-standing and has that mean ε, and the sunlight is AM1.5G. The sphere is far smaller than the wavelength, and a value for a range is a mean over photon energy.", "These are the figures of the magnetic order that is given, and can change much with that order. The plasma energy and colour can be far off if the moments are false.", "The lowest plasmon is taken as the first energy at which ε₁ rises through zero with an ε₂ under 2, or under 5 if that zero is sharp. The strongest peak of energy loss can lie far higher. Over 8 eV ε₁ often grazes zero, so the plasmon can be many eV wide, and another zero could have counted. Its energy hasn't been tested against measurement.", "The remaining notes are on the crystal's structure and ground state.", "r²SCAN can give a metal moments that are too large, or that the real one lacks, and can choose the wrong order."], "caution": "The crystal's structure or ground state is in some doubt; see the notes after the results.", "values": {"unscreened_plasma_energy_of_free_electrons_eV": 5.48, "polarisation_of_plasmon_and_onset": "none, as they are those of the mean ε", "lowest_plasmon_eV": 16.62, "interband_onset_eV": null, "reflectance_percent": {"450 nm": 58, "550 nm": 56, "633 nm": 53, "650 nm": 52}, "permittivity_at_633_nm": {"ε1": 18, "ε2": 25}, "interband_ε2": {"0.5 eV": 29, "0.75 eV": 26, "1 eV": 11, "1.25 eV": 13, "1.5 eV": 17, "2 eV": 25, "3 eV": 30, "5 eV": 18}, "colour_CIELAB": {"L*": 79, "a*": -2, "b*": -3, "C*": 3}, "sunlight_absorbed_by_an_opaque_piece_percent": 44, "daylight_through_a_10_nm_film_percent": 14, "width_of_hyperbolic_range_eV": 0.0, "absorption_of_a_small_sphere_in_water_um2_per_um3": {"400 to 700 nm": 7.1, "700 to 1350 nm": 5.5}, "mean_interband_ε2_from_800_to_2500_nm": 18}, "structure": {"cell": {"a": 3.016, "c": 6.01}, "sites": [["Ti", "1a", 0, 0, 0], ["Ta", "1b", 0, 0, 0.5], ["Mn", "2h", 0.5, 0.5, 0.2487]], "relaxed_in": "r²SCAN", "starting_structure": "a calculated one from the Open Quantum Materials Database"}, "ground_state": {"method": "r²SCAN", "program": "dft", "energy_above_hull_meV_per_atom": 15, "magnetic_order": "ferromagnetic"}, "notes_on_the_results": {"notes": ["The mean ε₁ first rises through zero at 1.11 eV, but with an ε₂ of 14 that is too damped to count as a plasmon. The lowest zero that is sharp, or has little loss, is the plasmon at 16.62 eV.", "Up to 8 eV, the mean ε₂ of the transitions between bands has local peaks of 33 at 2.4 eV and 20 at 4.7 eV. It is already over 1 at 0.3 eV, the lowest energy that is looked at, so no onset is given. A clear window, in which it stays under 1 just above the plasmon, is looked for only where the plasmon lies under 5 eV.", "Between 0.5 and 5 eV, a small sphere of it in water absorbs with its most prominent peak at 4.12 eV, where its cross-section for each volume is 31 μm² per μm³ and ε is −2.7 + 14i for the polarisation that absorbs most. The sphere's plasmon needs ε₁ near −3.5 and a small ε₂.", "From 4.38 eV to 4.49 eV, ε₁ is negative for one polarisation and positive for another. But to count as hyperbolic it has to be larger in size than ε₂ in both, and no such range is 0.05 eV wide. Within that stretch it comes nearest at 4.44 eV, where ε is 0.39 + 17i across c and −1.2 + 16i along c.", "The remaining notes are on the crystal's structure and ground state.", "Another structure of this formula, one from the Materials Project in space group Fm-3m, lies 11 meV per atom below the crystal."]}, "run_times": {"this_property": ["r²SCAN single point with independent-particle optics (4 atoms, 3,872 k-points, 968-point k-mesh for the optics, 67 bands, k·p interpolation between the k-points, spin-polarised): 2.5 min on 4 vCPUs (Intel Xeon)."]}}